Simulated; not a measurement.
{"formula": "ZnSiN2", "space_group": "Pna2_1", "property": "Pockels effect", "method": {"name": "r²SCAN perturbation theory for χ⁽²⁾, the Raman tensors, the Born charges and the vibrations at Γ, in a clamped cell at 0 K and at low optical frequency", "program": "The DFT code for χ⁽²⁾, the Raman tensors and the refractive indices, 0.2.0 for the vibrations, the Born charges and the clamped permittivity, and 0.2.0 for the crystal's structure, with our own scripts for combining those by Veithen, Gonze and Ghosez's formula", "known_error": "In our tests on ten bulk crystals with gaps over 1.5 eV in r²SCAN, a main entry was typically 16% from the measured one and 0.6 to 1.3 times it, but three or four times off against films of AlN and GaN, and other entries were rougher."}, "notes": ["r is in Voigt's notation, with x, y and z along a, b and c. Symmetry gives the entries that aren't listed, and all change sign in the inverted crystal.", "Each largest value is over all polarisations of the light and directions of the field. The field's sense, which isn't given, is the one that makes r positive, and its parts' signs follow that.", "A field E changes the refractive index n by −n³rE/2.", "The remaining notes are on the crystal's structure and ground state.", "The gap in r²SCAN is typically 20 to 30% too narrow, by our tests."], "structure": {"cell": {"a": 5.235, "b": 6.254, "c": 5.022}, "sites": [["Zn", "4a", 0.0837, 0.1245, 0], ["Si", "4a", 0.0727, 0.6251, 0.0009], ["N", "4a", 0.0555, 0.5988, 0.3468], ["N", "4a", 0.1077, 0.1519, 0.4055]], "relaxed_in": "r²SCAN", "starting_structure": "a calculated one from the Materials Project"}, "values": {"largest_r_pm_per_V": 0.25, "largest_n3r_pm_per_V": 2.73, "largest_n3r_over_the_permittivity_along_the_field_pm_per_V": 0.3, "of_the_largest_r": {"light_polarised": "at θ = 45° from z and φ = 90° from x", "field": "at θ = 82° from z and φ = −90° from x", "electrons_part_pm_per_V": 0.4, "ions_part_pm_per_V": -0.14, "clamped_permittivity_along_the_field": 9.07, "vibrations_that_give_most": [{"frequency_cm-1": 730, "part_pm_per_V": -0.1, "kinetic_energy": "59% on N and 41% on Si"}, {"frequency_cm-1": 289, "part_pm_per_V": -0.07, "kinetic_energy": "47% on Zn, 32% on Si and 22% on N"}, {"frequency_cm-1": 718, "part_pm_per_V": 0.03, "kinetic_energy": "59% on N and 41% on Si"}]}, "r_pm_per_V": {"r42": 0.25, "r13": -0.24, "r23": -0.04, "r33": -0.03, "r51": 0.0}, "electrons_parts_pm_per_V": {"r42": 0.4, "r13": 0.18, "r23": 0.4, "r33": -0.44, "r51": 0.18}, "ions_parts_pm_per_V": {"r42": -0.15, "r13": -0.42, "r23": -0.45, "r33": 0.41, "r51": -0.17}, "refractive_indices_for_light_polarised": {"along a": 2.169, "along b": 2.198, "along c": 2.209}}, "measured": ["Measured on ZnSiN2 (Pna21): refractive index 2.179 (film, at 676.4 nm, in the basal plane, TE min guided mode, assumed to be n_x).", "Measured on ZnSiN2 (Pna21): refractive index 2.205 (film, at 676.4 nm, along c, TE max guided mode, assumed to be n_z)."], "ground_state": {"method": "r²SCAN", "program": "dft", "energy_above_hull_meV_per_atom": 0, "magnetic_order": "none"}, "notes_on_the_results": {"notes": ["The electrons' response keeps r²SCAN's own gap, which is about 3.9 eV on its k-mesh, though a mesh can miss the band edges. The cell is clamped, as above its acoustic resonances, so the part that a piezoelectric strain adds is left out.", "The product n³r is largest for about the same light and field as r.", "The ratio of n³r to the clamped permittivity along the field is largest for about the same light and field as r.", "The structure was relaxed with older ones. The vibrations and the Born charges have the older ones too."]}, "run_times": {"this_property": ["r²SCAN DFPT Γ-point phonons, permittivity and Born charges with their ground state (16 atoms, 72 k-points, 288-point k-mesh for the field's response in a reduced basis): 5.5 min on 16 vCPUs (AMD EPYC).", "r²SCAN DFPT Raman tensors and χ⁽²⁾ with their ground state (16 atoms, 80 k-points, further k-points of its own for the field's response): 3.8 min on 16 vCPUs (Intel Xeon).", "Together these used 2.5 vCPU-hours."]}}